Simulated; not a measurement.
{"formula": "Sr4YTi3O12", "space_group": "Im-3m", "property": "optical response and colour of a metal", "method": {"name": "r²SCAN", "program": "dft", "known_error": "In our tests on 21 metals, its reflectance near 633 nm missed the measured one by 4 percentage points in the median, but by 19 to 28 in copper, TiN and AuAl₂, and in an earlier test by 38 in VN."}, "notes": ["The spectrum is that of independent particles, without local fields or spin–orbit coupling. The free electrons' damping isn't calculated, but taken as 0.1 eV. The transitions between bands are smeared by 0.1 eV, and their lifetimes, which would smooth peaks and dips, are left out.", "A reflectance is a flat surface's at normal incidence, and the colour is that of its mirror reflection in daylight. They and ε are means over polarisations. The film is free-standing and has that mean ε, and the sunlight is AM1.5G. The sphere is far smaller than the wavelength, and a value for a range is a mean over photon energy.", "These are the figures of the magnetic order that is given, and can change much with that order. The plasma energy and colour can be far off if the moments are false.", "The lowest plasmon is taken as the first energy at which ε₁ rises through zero with an ε₂ under 2, or under 5 if that zero is sharp. The strongest peak of energy loss can lie far higher.", "The remaining notes are on the crystal's structure and ground state.", "Without a U, r²SCAN can turn an insulating oxide or halide with moments into a metal.", "r²SCAN can give a metal moments that are too large, or that the real one lacks, and can choose the wrong order."], "caution": "The crystal's structure or ground state is in some doubt; see the notes after the results.", "values": {"unscreened_plasma_energy_of_free_electrons_eV": 1.48, "lowest_plasmon_eV": 0.77, "interband_onset_eV": null, "width_of_clear_window_above_plasmon_eV": 2.73, "reflectance_percent": {"450 nm": 16, "550 nm": 13, "633 nm": 12, "650 nm": 12}, "permittivity_at_633_nm": {"ε1": 4.2, "ε2": 0.19}, "interband_ε2": {"0.5 eV": 1.5, "0.75 eV": 0.92, "1 eV": 0.66, "1.25 eV": 0.26, "1.5 eV": 0.26, "2 eV": 0.16, "3 eV": 0.03, "5 eV": 3.9}, "colour_CIELAB": {"L*": 43, "a*": 0, "b*": -6, "C*": 6}, "sunlight_absorbed_by_an_opaque_piece_percent": 86, "daylight_through_a_10_nm_film_percent": 95, "absorption_of_a_small_sphere_in_water_um2_per_um3": {"400 to 700 nm": 0.25, "700 to 1350 nm": 1.5}, "mean_interband_ε2_from_800_to_2500_nm": 0.68}, "structure": {"cell": {"a": 8.044}, "sites": [["Sr", "8c", 0.25, 0.25, 0.25], ["Y", "2a", 0, 0, 0], ["Ti", "6b", 0, 0.5, 0.5], ["O", "12d", 0.25, 0, 0.5], ["O", "12e", 0.2674, 0, 0]], "relaxed_in": "r²SCAN", "starting_structure": "a calculated one from the Alexandria database"}, "ground_state": {"method": "r²SCAN", "program": "dft", "energy_above_hull_meV_per_atom": 99, "magnetic_order": "ferromagnetic", "kind_of_order_is_decided_in_this_method": false}, "notes_on_the_results": {"notes": ["With the transitions between bands, the lowest plasmon lies at 0.77 eV, where the mean ε₁ rises through zero and ε₂, with the free electrons' part, is 1.3.", "Up to 8 eV, the mean ε₂ of the transitions between bands has local peaks of 5.9 at 4.5 eV and 5.4 at 5.3 eV. It is already over 1 at 0.3 eV, the lowest energy that is looked at, so no onset is given. But it falls under 1 higher up. Counting only energies below 5 eV, it stays there longest from 0.73 eV, and that stretch ends at 3.50 eV. It stays under 1 from the plasmon up to 3.50 eV, which is a clear window of 2.73 eV.", "Between 0.5 and 5 eV, a small sphere of it in water absorbs with its most prominent peak at 0.59 eV, where its cross-section for each volume is 23 μm² per μm³ and ε is −2.8 + 2.6i. The sphere's plasmon needs ε₁ near −3.5 and a small ε₂.", "The remaining notes are on the crystal's structure and ground state.", "The magnetic order is undecided, since the lowest states are too close to rank with confidence.", "The ground state's Fermi level lies about 0.2 eV below a gap of about 2.7 eV, with 1 hole between them for every 20 atoms. A functional without exact exchange, or a high symmetry, can spread out a carrier that the real crystal traps."]}, "run_times": {"this_property": ["r²SCAN single point with independent-particle optics (20 atoms, 7×7×7 k-mesh, 202 bands, k·p interpolation between the k-points, spin-polarised): 66 s on 16 vCPUs (Intel Xeon)."]}}